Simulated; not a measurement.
{"formula": "MgHgCd2S4", "space_group": "I-42m", "property": "point defect", "of": {"defect": "Li on Hg's site"}, "method": {"name": "r²SCAN+rVV10 supercell at one k-point, searched from several starting structures in PBEsol, corrected for its size, and set against HSE06's band edges", "program": "VASP 6.6.1, with our DFT code for the band edges and the permittivity, and pydefect 0.10.1 for the correction", "known_error": "Twenty-four acceptors' levels were 0.26 eV from measured ones on average, and mostly too deep, and localised holes were up to 0.8 eV too deep; formation energies were 0.5 eV off for Schottky and Frenkel pairs, nearly all in halides, and a like calculation of neutral oxygen vacancies was 0.8 eV off."}, "notes": ["Charges from +3 to −1 were calculated, in a supercell of 48 atoms whose images lie 10.9 Å apart. There, at one mean-value k-point, away from Γ, VASP relaxed 13 defect structures with PBEsol, and then, with r²SCAN+rVV10, the best at each charge that the defect held. A relaxation stops, often at its first step in the second functional, once it is predicted to gain under 4 meV more in the first or 8 meV in the second, and that gain is counted. One that runs out of steps may have up to 50 meV left. The size correction (after Kumagai and Oba) uses a static permittivity of 9.7 to 10.7 by axis.", "The remaining notes are on the crystal's structure and ground state.", "The gap in r²SCAN+rVV10 is typically 20 to 30% too narrow, by our tests."], "caution": "Some of these results are doubtful; see the notes after them.", "values": {"host_band_gap_eV": 2.21, "stable_charges": [0, -1], "further_charges_may_be_stable": true, "transition_levels": [{"charges": "0/-1", "above_valence_band_eV": 0.3, "below_conduction_band_eV": 1.92, "kind": "hole localised at the defect"}], "formation_energy_with_fermi_level_at_valence_band_top_eV": {"+1": 1.3, "0": 1.2, "-1": 1.5}, "formation_energy_with_fermi_level_in_mid_gap_eV": 0.39, "growth_for_these_energies": {"favours_the_defect": "most", "chemical_potentials_from_elements_at_0_K_eV": {"Li": -2.26, "Hg": -0.47}, "in_equilibrium_with": ["the phases into which the crystal would decompose, in its place", "solid CdS from the Materials Project", "solid MgS from the Materials Project", "solid Li₂S from the Materials Project", "solid MgS₂ (structure by analogy)"]}, "unpaired_electrons": {"0": 1, "-1": 0}, "capture_of_a_carrier": {"charge_before": 0, "captures": "electron", "zero_phonon_line_eV": 1.92, "relaxation_energy_eV": 0.76, "mean_phonon_energy_meV": 22, "huang_rhys_factor": 33.9, "classical_barrier_to_nonradiative_capture_eV": 0.44, "emission_peak_if_radiative_eV": 1.16, "emission_width_at_300_K_eV": 0.48}}, "structure": {"cell": {"a": 5.8, "c": 11.644}, "sites": [["Mg", "2a", 0, 0, 0], ["Hg", "2b", 0, 0, 0.5], ["Cd", "4d", 0, 0.5, 0.25], ["S", "8i", 0.2409, 0.2409, 0.1227]], "relaxed_in": "r²SCAN+rVV10", "starting_structure": "a calculated one from the Alexandria database"}, "ground_state": {"method": "r²SCAN+rVV10", "program": "our DFT code", "energy_above_hull_meV_per_atom": 29, "magnetic_order": "none"}, "notes_on_the_results": {"notes": ["Aligned by the mean electrostatic potential, HSE06's valence-band top lies 0.38 eV below r²SCAN+rVV10's, and its conduction-band bottom 0.25 eV above r²SCAN+rVV10's, whose gap is 1.59 eV with the supercell's settings. These values leave out spin–orbit coupling, which hardly changes the ground state's gap. Unless it is said below, a deep level stays put while those edges move, so its depth changes by that edge's shift.", "At the level (0/−1) the hole is localised on a single S (one with 2 Cd, 1 Li and 1 Mg neighbours). Its energy is taken from the orbital that it empties, in the distorted cell with that orbital filled, since r²SCAN would spread it out, and moves with the valence-band top from r²SCAN to HSE06. It isn't known whether the defect can turn positive, since no starting structure put a second hole into the first one's distortion.", "At a charge of −1, it has 4 S at 2.46 Å, where Hg had 4 S at 2.56 Å. At a charge of 0 the defect has the localised hole. 69% of its orbital is on one S. The S's bond to Mg, of 2.40 Å, lengthens by 0.07 Å, its bond to Li, of 2.46 Å, lengthens by 0.78 Å, and its 2 bonds to Cd, of 2.50 Å, lengthen by 0.08 Å. The S moves 0.47 Å relative to those neighbours.", "At a charge of +1 it or the atoms near it can rearrange, but the best such structure that was found misses being stable by 0.10 eV where it comes nearest: it has 4 S at 2.33 to 2.44 Å, where Hg had 4 S at 2.56 Å, and lies 0.5 Å off the site, and 2 S atoms have moved 1.1 Å off their sites.", "These energies put the crystal 29 meV per atom above its competing phases of other formulas, which is within the functional's error, so it is taken as level with them, which narrows the chemical potentials' range or fixes them.", "At a charge of 0 the defect can capture an electron from the conduction-band bottom, which frees 1.92 eV. The atoms then move, by 4.4 amu^½ Å in mass-weighted distance, and give 0.76 eV to phonons, so the emission peaks at 1.16 eV. Of that relaxation, 0.15 eV is the correction for the cell's size, mostly for the ions' polarisation beyond it. The motion and its forces are only those within the cell. By the forces that set off that motion, the phonons' mean energy is 22 meV, and so the Huang–Rhys factor is 34. That makes the band 0.31 eV wide at half its height in the cold, and 0.48 eV at 300 K. The two states' parabolas cross 0.44 eV up, which is the classical barrier to capture without light. Any error in HSE06's gap passes into these energies. Stiff modes rule the phonons' mean energy, so the Huang–Rhys factor is a lower bound. In our tests in GaN, this method's emission peaks were 0.15 to 0.9 eV too low.", "With the Fermi level less than 0.72 eV below the conduction-band bottom its energy is below zero, so it would form until it had pushed the Fermi level back.", "Places off the site weren't searched at a charge of −1, and so small an ion may lie lower at one. Only the nearest neighbours are listed, so longer bonds may be left out."]}, "run_times": {"this_property": ["Our DFT code, r²SCAN single point, 2 runs (8 atoms): 6 s (75 k-points) and 14 s (200 k-points) on 4 vCPUs (Intel Xeon 6975P-C).", "Our DFT code, r²SCAN single point with band energies, 3 runs (8 atoms): from 8 s (75 k-points, bands at 3 k-points) to 12 s (75 k-points, bands at 49 k-points) on 4 vCPUs, summing to 30 s.", "Our DFT code, HSE06 single point (8 atoms, 75 k-points): 26 s on 16 vCPUs (AMD EPYC).", "Our DFT code, r²SCAN DFPT Γ-point phonons, permittivity and Born charges with their ground state (8 atoms, 75 k-points, further k-points of its own for the field's response): 33 s on 16 vCPUs (AMD EPYC).", "pydefect, finite-size charge corrections, 17 runs: 2 to 5 s each on 4 vCPUs (AMD EPYC), summing to 49 s.", "Its runs, timed or not, include those on the perfect crystal, and any on an element, but not those behind its hull of competing phases."]}}